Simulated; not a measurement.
{"material": "amorphous Ta₅₁Si₁₉Al₁₅Ti₁₅ oxide", "family": "optical oxide films and glasses", "design": {"base": "Ta", "second": "Al", "second_percent": 15, "third": "Ti", "third_percent": 15, "fourth": "Si", "fourth_percent": 19}, "nominal_atomic_percent": {"Al": 4.72, "O": 68.55, "Si": 5.97, "Ta": 16.04, "Ti": 4.72}, "method": "One cell of this glass, which learned potentials quenched from the melt and DFT then relaxed. One cell's values scatter about the glass's. Springs kept the hot anions from pairing. So fast a quench leaves more disorder than a real glass has, and the composition may really crystallise or unmix. VASP then calculated the cells in r²SCAN+rVV10 at one k-point, without spin. A learned potential proposes how the ions follow a strain or a field, and directions in which it slides are pinned. That can leave one cell's modulus a fifth too high. The moduli are Voigt's averages, an upper bound. Neighbours are counted within 1.32 times the cation's usual distance to its three nearest anions, and their means are over the cations. The mean bond length averages each kind of bond's median. The formation energy is from the elements' crystals and molecules, with no correction. The electrons' responses are plain r²SCAN's. The spectrum is of independent electrons on a finer mesh, with the empty bands raised by HSE06's shift. Tauc's line is fitted where α is 30,000 to 200,000 per cm, and no gap is given where it ends well below the cells' lowest transitions. The index is at 633 nm, from ε∞ in a finite field, with that spectrum's dispersion.", "check_against_measurements": {"summary": "Against measurements on dense films and bulk glasses of oxides and oxynitrides, this method's mean error, and its root-mean-square error in a change, were: density 1% low and 5% (45 cases); Young's modulus 18% low and 21% (29 cases); index 1% high and 3% (34 cases); dielectric constant κ 3% low and 37% (76 cases); Tauc gap 13% low and 23% (31 cases, and 1 with no value). Over amorphous materials of all sorts, they were 1% high and 2% for 50 bond lengths, and 1% high and 13% for 53 coordination numbers. No formation energy or thermal conductivity was compared.", "properties": {"density": {"bar": "met", "least_change_taken_as_resolved": "12%"}, "Young's modulus": {"bar": "missed, with an error in a change of 21% (23% among films), against a bar of 11% and 64% for predicting no change", "least_change_taken_as_resolved": "26%"}, "refractive index": {"bar": "missed, with an error in a change of 4.1% among films, against a bar of 3.5% and 19% for predicting no change", "least_change_taken_as_resolved": "7%"}, "dielectric constant κ": {"bar": "missed, with an error in a change of 37% (45% among films), against a bar of 15% and 90% for predicting no change", "least_change_taken_as_resolved": "57%"}, "Tauc gap": {"bar": "missed, with an error in a change of 23%, against a bar of 9% and 39% for predicting no change", "least_change_taken_as_resolved": "26%"}, "mean bond length": {"bar": "missed, with an error in a change of 2.7% among films, against a bar of 2% and 22% for predicting no change", "least_change_taken_as_resolved": "4%"}, "mean coordination number": {"bar": "missed, with an error in a change of 13% (15% among films), against a bar of 10% and 69% for predicting no change", "least_change_taken_as_resolved": "17%"}}}, "atoms_in_the_cell": {"Al": 4, "O": 68, "Si": 6, "Ta": 16, "Ti": 5}, "density_g_per_cm3": 5.475, "youngs_modulus_gpa": 74.821, "mean_coordination": 5.161, "mean_bond_length_angstrom": 1.89, "formation_energy_ev_per_atom": -3.046, "static_dielectric_constant": 11.784, "refractive_index": 1.922, "tauc_gap_ev": 4.567, "bulk_modulus_gpa": 52.49, "shear_modulus_gpa": 29.634, "electronic_dielectric_constant": 3.561, "hse06_gap_between_levels_at_gamma_ev": 4.467, "failures": [], "structure_from_the_learned_potential": {"cubic_cell_side_angstrom": 11.192, "positions_angstrom": {"Al": [[3.227, 7.426, 0.142], [7.563, 9.251, 8.293], [2.749, 7.704, 4.418], [1.74, 0.244, 9.862]], "O": [[9.732, 0.06, 10.014], [7.67, 0.965, 8.76], [8.231, 6.503, 4.153], [4.1, 2.13, 8.957], [10.112, 6.357, 8.955], [6.555, 8.523, 2.789], [6.456, 3.741, 8.567], [8.142, 2.016, 1.281], [10.586, 7.036, 0.444], [5.938, 9.746, 8.724], [7.891, 2.843, 3.655], [9.009, 9.53, 4.482], [10.606, 0.166, 2.882], [1.108, 10.419, 8.622], [3.271, 9.551, 7.263], [0.812, 7.858, 7.598], [8.685, 8.881, 9.704], [1.265, 0.28, 0.399], [3.427, 10.86, 9.947], [0.285, 4.428, 10.442], [2.065, 2.791, 6.75], [4.04, 4.253, 7.025], [7.877, 3.075, 6.351], [8.155, 10.125, 6.911], [10.395, 2.661, 2.313], [1.539, 1.607, 3.116], [3.276, 6.438, 5.529], [1.948, 6.193, 0.461], [4.708, 6.97, 0.954], [5.348, 0.972, 2.308], [9.575, 9.524, 0.928], [5.626, 1.889, 6.996], [1.616, 5.132, 7.758], [1.707, 3.749, 1.366], [11.093, 5.237, 2.882], [2.104, 8.595, 0.84], [6.594, 5.314, 2.635], [9.134, 0.89, 5.1], [5.355, 10.485, 4.256], [8.075, 11.092, 2.576], [9.68, 6.956, 6.186], [6.908, 5.439, 6.108], [5.739, 3.77, 4.751], [7.611, 7.244, 0.486], [4.23, 8.182, 3.708], [9.388, 2.655, 9.794], [2.864, 4.309, 10.165], [7.379, 10.572, 0.002], [0.06, 2.616, 4.929], [6.322, 8.281, 5.378], [8.728, 5.203, 10.622], [7.482, 7.562, 7.822], [2.212, 3.886, 4.352], [1.851, 6.917, 3.12], [3.699, 7.9, 9.74], [3.763, 1.411, 4.512], [0.559, 5.755, 5.517], [5.939, 1.692, 10.818], [1.7, 8.783, 5.232], [10.284, 7.67, 3.038], [9.393, 4.456, 4.826], [1.517, 1.937, 9.33], [10.659, 10.145, 6.36], [3.145, 10.799, 2.707], [0.564, 9.388, 2.544], [10.215, 4.206, 7.534], [9.976, 1.482, 7.579], [1.65, 0.21, 5.866]], "Si": [[5.587, 8.901, 4.074], [1.681, 4.655, 0.014], [8.883, 10.089, 10.793], [4.412, 0.348, 3.476], [9.243, 1.256, 9.015], [9.207, 10.535, 5.771]], "Ta": [[0.701, 3.526, 2.943], [6.075, 2.018, 8.885], [1.235, 9.68, 6.85], [9.662, 2.843, 6.227], [1.353, 11.108, 2.165], [1.983, 1.801, 5.131], [9.017, 1.478, 3.053], [11.19, 6.253, 7.401], [4.103, 9.505, 8.892], [2.671, 3.172, 8.636], [0.802, 7.554, 1.759], [6.776, 0.841, 1.053], [7.633, 7.107, 6.05], [2.521, 4.879, 6.005], [6.351, 6.948, 1.766], [10.135, 6.161, 4.323]], "Ti": [[9.746, 9.634, 2.803], [9.166, 6.969, 10.6], [5.89, 3.611, 6.557], [7.309, 4.497, 4.209], [9.9, 4.357, 9.562]]}}, "structure_relaxed_by_dft": {"cubic_cell_side_angstrom": 11.091, "positions_angstrom": {"Al": [[3.162, 7.627, 0.069], [7.381, 9.146, 8.305], [2.823, 7.457, 4.177], [1.828, 0.314, 9.761]], "O": [[9.755, 11.085, 9.818], [7.586, 0.947, 8.735], [8.114, 6.482, 4.159], [3.967, 2.14, 8.893], [10.016, 6.442, 8.927], [6.639, 8.614, 2.84], [6.26, 3.648, 8.534], [7.974, 2.276, 1.64], [10.401, 6.852, 0.48], [5.783, 9.749, 8.659], [8.24, 2.831, 4.065], [9.037, 9.394, 4.529], [10.674, 0.133, 2.94], [1.647, 10.206, 8.491], [3.414, 9.492, 6.882], [0.946, 7.722, 7.493], [8.493, 8.79, 9.714], [1.193, 0.259, 0.321], [3.542, 10.945, 9.973], [0.272, 4.477, 10.233], [1.815, 2.721, 6.551], [3.879, 4.046, 6.893], [7.69, 2.951, 6.555], [8.11, 9.932, 6.942], [10.434, 2.493, 1.876], [1.639, 1.581, 2.871], [3.339, 6.199, 5.289], [1.877, 6.386, 0.225], [4.609, 7.123, 0.899], [5.388, 0.955, 2.471], [9.665, 9.437, 0.909], [5.493, 1.732, 6.991], [1.576, 5.034, 7.642], [1.783, 3.972, 1.218], [10.775, 4.993, 2.942], [2.02, 8.771, 0.853], [6.379, 5.325, 2.755], [9.119, 0.793, 5.184], [5.21, 10.351, 4.411], [8.215, 11.069, 2.6], [9.593, 6.974, 6.196], [6.741, 5.338, 6.052], [5.78, 3.541, 4.695], [7.49, 7.144, 0.667], [4.393, 7.919, 3.564], [9.294, 2.589, 9.807], [2.858, 4.388, 9.918], [7.475, 10.661, 0.1], [10.932, 2.46, 4.488], [6.28, 8.204, 5.437], [8.477, 5.162, 10.378], [7.307, 7.422, 7.883], [2.073, 3.794, 4.183], [1.819, 6.743, 2.9], [3.551, 8.003, 9.528], [3.667, 1.426, 4.528], [0.57, 5.733, 5.444], [5.912, 1.783, 10.868], [1.784, 8.521, 5.051], [10.165, 7.561, 2.969], [9.234, 4.579, 5.115], [1.392, 1.926, 9.169], [10.647, 9.936, 6.489], [3.204, 10.628, 2.7], [0.57, 9.238, 2.679], [10.054, 4.217, 7.513], [9.901, 1.517, 7.502], [1.518, 0.066, 5.541]], "Si": [[5.612, 8.831, 4.11], [1.682, 4.817, 10.923], [8.892, 10.026, 10.719], [4.361, 0.336, 3.556], [9.176, 1.24, 8.921], [9.216, 10.353, 5.86]], "Ta": [[0.732, 3.439, 2.667], [5.932, 1.925, 8.911], [1.408, 9.447, 6.652], [9.377, 2.745, 6.043], [1.431, 10.867, 2.051], [1.807, 1.72, 4.933], [9.22, 1.547, 3.085], [11.033, 6.183, 7.39], [3.911, 9.614, 8.697], [2.545, 3.183, 8.461], [0.707, 7.546, 1.658], [6.79, 0.961, 1.205], [7.553, 7.002, 6.11], [2.38, 4.773, 5.833], [6.156, 6.998, 1.902], [10.034, 6.131, 4.304]], "Ti": [[9.671, 9.577, 2.834], [8.949, 6.888, 10.541], [5.732, 3.432, 6.536], [7.223, 4.502, 4.244], [9.746, 4.274, 9.424]]}}, "run_times": ["melt and quench on the learned potential PET-MAD-S 1.6, 6 runs (98 to 102 atoms): 7,458 to 9,304 s each on 4 vCPUs (AMD EPYC).", "r²SCAN+rVV10 relaxation in VASP, 6 runs (98 to 102 atoms): 329 to 2,568 s each on 16 vCPUs (AMD EPYC, Intel Xeon).", "r²SCAN response to a field in VASP, 4 runs (99 to 101 atoms): 1,607 to 2,361 s each on 16 vCPUs (AMD EPYC).", "r²SCAN+rVV10 force constants in VASP, 4 runs (99 to 101 atoms): 674 to 778 s each on 16 vCPUs (AMD EPYC, Intel Xeon).", "r²SCAN+rVV10 elastic constants in VASP, 6 runs (98 to 102 atoms): 933 to 1,051 s each on 16 vCPUs (Intel Xeon).", "HSE06 levels in VASP, 4 runs (99 to 101 atoms): 206 to 267 s each on 16 vCPUs (AMD EPYC, Intel Xeon).", "r²SCAN optical spectrum in VASP, 4 runs (99 to 101 atoms): 534 to 780 s each on 16 vCPUs (AMD EPYC, Intel Xeon).", "r²SCAN response to a field in VASP (again, by damped steps, as the Born charges had missed their sum rule) (99 atoms): 1,825 s on 16 vCPUs (Intel Xeon)."]}